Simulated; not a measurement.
{"formula": "LaMgSn", "space_group": "Pnma", "property": "electric field gradients and quadrupole couplings", "method": {"name": "r²SCAN", "program": "dft", "known_error": "In our tests on 74 crystals, none a known magnet or with a U, 83 quadrupole couplings lay typically 10% from the measured ones, but small ones can be far off, and in four salts with nearly degenerate d orbitals Fe's Mössbauer splittings were mostly 1.6 to 3 times too large."}, "notes": ["The gradients are for atoms at rest. Vzz is the tensor's principal value of largest size. A coupling is the size of eQVzz/h, for the isotope's tabulated quadrupole moment Q (Stone, IAEA, INDC(NDS)-0833, 2021).", "Spin–orbit coupling is left out, which can move the gradients at and beside Sn. In our tests it moved some heavy elements' by next to nothing, and Bi's in Bi₂Se₃ by over half.", "The gradients are those of the magnetic state, whose order, uneven filling of the orbitals or slight distortion can give a site a gradient or an asymmetry that the structure's symmetry forbids. Where it makes a site's atoms differ, the largest is given. An NQR line leaves out the hyperfine field of that order, which would split it.", "The remaining notes are on the crystal's structure and ground state.", "r²SCAN can give a metal moments that are too large, or that the real one lacks, and can choose the wrong order."], "caution": "Some of these results are doubtful; see the notes after them.", "structure": {"cell": {"a": 7.966, "b": 4.683, "c": 9.13}, "sites": [["La", "4c", 0.0167, 0.25, 0.1781], ["Mg", "4c", 0.154, 0.25, 0.5659], ["Sn", "4c", 0.2791, 0.25, 0.8848]], "relaxed_in": "r²SCAN", "starting_structure": "a calculated one from the Alexandria database"}, "values": {"sites": {"La": {"Vzz_1e21_V_per_m2": 4.61, "asymmetry": 0.67, "Vzz_axis": "at 83° to its shortest bond (to Sn)", "isotope": "139La", "quadrupole_coupling_size_MHz": 22.9, "highest_NQR_line_MHz": 4.68}, "Mg": {"Vzz_1e21_V_per_m2": 0.51, "asymmetry": 0.75, "isotope": "25Mg", "quadrupole_coupling_size_MHz": 2.45, "highest_NQR_line_MHz": 0.675}, "Sn": {"Vzz_1e21_V_per_m2": 11.7, "asymmetry": 0.13}}}, "ground_state": {"method": "r²SCAN", "program": "dft", "energy_above_hull_meV_per_atom": 7, "magnetic_order": "ferromagnetic"}, "notes_on_the_results": {"notes": ["At Mg and Sn, a coarser mesh of k-points may change the gradient by up to a quarter, or by 0.04 × 10²¹ V/m² where it is small.", "The remaining notes are on the crystal's structure and ground state.", "The crystal lies 7 meV per atom above another structure of this formula, one built by analogy with a form of PrMgSn, in space group I4/mmm."]}, "run_times": {"this_property": ["r²SCAN single point with electric field gradients, 2 runs (12 atoms, spin-polarised): 45 s (270 k-points) and 63 s (540 k-points) on 16 vCPUs (AMD EPYC)."]}}